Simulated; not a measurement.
{"material": "amorphous Ta₀.₆Nb₀.₄O₂.₅ on 4H-SiC", "family": "amorphous insulators on GaN and silicon carbide", "design": {"channel": "4H-SiC", "host": "Ta", "guest": "Nb", "share": 0.4, "nitrogen": 0}, "what": "one cell of amorphous Ta₀.₆Nb₀.₄O₂.₅", "formula": "Nb11Ta17O70", "method": "Quenched from the melt with the learned potential PET-MAD, which also gave the vibrations, and relaxed with its cell in r²SCAN (our DFT code). The gap with vibrations is from one snapshot, so its difference from the gap at rest is noisy. A gap is at Γ. It passes over one filled level for every 20 anions, and up to as many empty ones that are spread over fewer than ten atoms. The optical permittivity is from r²SCAN in VASP.", "check_against_measurements": {"summary": "Barriers for holes were compared with 18 photoemission values from three groups, mostly of simple oxides on GaN. A change of insulator within one group's values was 0.63 eV off, against 1.03 eV for predicting no change, but among the metal oxides alone it was hardly better than predicting no change. Barriers for electrons failed the same check (1.6 eV off, no better than no change), and oxynitrides, the interface's own dipole and the other properties are unchecked.", "properties": {"barrier for holes": {"bar": "missed, with an error in a change of 0.63 eV, where 0.5 was allowed and predicting no change gives 1.03", "least_change_taken_as_resolved": "0.65 eV"}}, "failed": {"barrier for electrons": "an error in a change of 1.63 eV, against a bar of 0.50 and 1.60 for predicting no change"}}, "known_limit": "Against 12 measured cases on GaN and SiC, ten of this method's conduction edges were within about 0.8 eV, as often high as low. MgO's was about 3 eV too low, and that of an oxide of Al and Ti 1.5 eV too high. So a change in the barrier for electrons between insulators was no better than predicting none.", "caveats": ["By our own rule, a cell is partly crystallised if its cations' strongest Bragg peak is over half a perfect crystal's. Glassy ones have 0.15 to 0.4 of it, and some lie between.", "The hybrid's gaps of these glasses can miss those of real films by about 2 eV either way. Silica's is 9.9 eV against a measured 8.9 (Afanas'ev and Stesmans, 2000), and MgO's barriers on GaN are 2.3 eV for holes and 0.1 for electrons, against a measured 1.2 and 2.8 (Supardan and colleagues, 2019)."], "quench_ps": 13.8, "partly_crystallised": false, "density_g_cm3": 5.613, "optical_permittivity_zz": 3.961, "gap_ev": {"r2scan": 3.711, "hse06": 4.75, "dielectric_dependent_pbe0": 5.538, "dielectric_dependent_pbe0_with_vibrations": 5.533}, "cations": {"Nb": {"anions_around": 5.636, "median_bond_angstrom": 1.981}, "Ta": {"anions_around": 5.588, "median_bond_angstrom": 1.944}}, "largest_force_left_ev_angstrom": 0.058, "structure_from_learned_potential": {"lattice_angstrom": [[11.597, 0.0, 0.0], [0.0, 11.597, 0.0], [0.0, 0.0, 11.597]], "sites_fractional": [["Nb", 0.8446, 0.5185, 0.7383], ["O", 0.1893, 0.6413, 0.5296], ["O", 0.6765, 0.1915, 0.2258], ["O", 0.7902, 0.9619, 0.9566], ["Nb", 0.5643, 0.1855, 0.071], ["Ta", 0.8731, 0.2341, 0.0273], ["O", 0.0852, 0.4489, 0.4906], ["Ta", 0.2463, 0.503, 0.843], ["O", 0.8503, 0.678, 0.6785], ["O", 0.9338, 0.5467, 0.8619], ["O", 0.9275, 0.3707, 0.7168], ["Ta", 0.4953, 0.4686, 0.3838], ["O", 0.8149, 0.1218, 0.6583], ["O", 0.9257, 0.8853, 0.1508], ["O", 0.8975, 0.1638, 0.8646], ["Ta", 0.2156, 0.1579, 0.6183], ["Ta", 0.6915, 0.9256, 0.4194], ["O", 0.3464, 0.1936, 0.7159], ["Nb", 0.9353, 0.4274, 0.4405], ["O", 0.5392, 0.7846, 0.7693], ["O", 0.9305, 0.1272, 0.132], ["O", 0.5905, 0.974, 0.285], ["O", 0.3676, 0.7782, 0.6197], ["O", 0.0937, 0.7863, 0.9564], ["O", 0.4588, 0.1733, 0.9467], ["Nb", 0.7828, 0.6623, 0.494], ["O", 0.8529, 0.2959, 0.4814], ["O", 0.3004, 0.5438, 0.6825], ["Ta", 0.6213, 0.6585, 0.2494], ["Nb", 0.0404, 0.6487, 0.9565], ["Nb", 0.4118, 0.9386, 0.5398], ["O", 0.3898, 0.9817, 0.8413], ["O", 0.5189, 0.5566, 0.7711], ["O", 0.359, 0.9704, 0.2034], ["Nb", 0.2521, 0.475, 0.5233], ["Nb", 0.5528, 0.4087, 0.8597], ["O", 0.5522, 0.2805, 0.7693], ["Ta", 0.0284, 0.2729, 0.8023], ["O", 0.4923, 0.7602, 0.2496], ["O", 0.0119, 0.3052, 0.9609], ["Ta", 0.957, 0.0184, 0.2523], ["O", 0.1283, 0.1501, 0.767], ["O", 0.4894, 0.0312, 0.6412], ["O", 0.6311, 0.0575, 0.8041], ["O", 0.9915, 0.5884, 0.116], ["O", 0.1577, 0.3775, 0.8015], ["Ta", 0.4979, 0.9019, 0.1614], ["O", 0.8305, 0.9505, 0.3363], ["O", 0.1226, 0.6209, 0.7814], ["O", 0.4234, 0.0642, 0.4136], ["O", 0.5409, 0.3128, 0.3988], ["O", 0.7625, 0.8478, 0.5467], ["Ta", 0.4982, 0.6566, 0.6535], ["O", 0.2096, 0.1338, 0.4439], ["Ta", 0.9284, 0.839, 0.6174], ["Ta", 0.4711, 0.1233, 0.7877], ["O", 0.9584, 0.9809, 0.5459], ["O", 0.4594, 0.8152, 0.0201], ["O", 0.96, 0.3883, 0.2846], ["O", 0.6729, 0.086, 0.454], ["O", 0.8568, 0.9115, 0.7487], ["O", 0.9299, 0.733, 0.4855], ["O", 0.7376, 0.5792, 0.162], ["O", 0.7113, 0.7509, 0.3581], ["O", 0.3258, 0.4516, 0.3807], ["Ta", 0.2651, 0.0206, 0.3402], ["O", 0.2566, 0.3271, 0.5746], ["Nb", 0.7874, 0.0454, 0.8063], ["Nb", 0.9152, 0.1472, 0.5305], ["O", 0.6413, 0.6607, 0.5903], ["Ta", 0.8815, 0.5047, 0.1901], ["O", 0.7114, 0.4665, 0.809], ["Ta", 0.5692, 0.158, 0.336], ["O", 0.5036, 0.5327, 0.2362], ["O", 0.3864, 0.4352, 0.8876], ["O", 0.8715, 0.7204, 0.9737], ["Ta", 0.4212, 0.8273, 0.8659], ["O", 0.7222, 0.1901, 0.9951], ["O", 0.1788, 0.5508, 0.9814], ["O", 0.5404, 0.864, 0.48], ["O", 0.0446, 0.2119, 0.5919], ["O", 0.8304, 0.5083, 0.5548], ["O", 0.6693, 0.7936, 0.1309], ["O", 0.9522, 0.1304, 0.3696], ["O", 0.0863, 0.817, 0.6649], ["O", 0.265, 0.0075, 0.6194], ["O", 0.5775, 0.3597, 0.0079], ["Nb", 0.2081, 0.711, 0.6694], ["O", 0.8657, 0.5625, 0.3537], ["O", 0.1163, 0.9941, 0.265], ["Ta", 0.8086, 0.8374, 0.0535], ["O", 0.4469, 0.5497, 0.5246], ["O", 0.4644, 0.1871, 0.2034], ["O", 0.2774, 0.8936, 0.4273], ["O", 0.8384, 0.3775, 0.093], ["O", 0.6398, 0.5577, 0.394], ["O", 0.5711, 0.0221, 0.0693], ["O", 0.311, 0.7169, 0.8283]]}, "structure_after_r2scan": {"lattice_angstrom": [[11.559, -0.252, 0.41], [-0.252, 11.42, 0.173], [0.41, 0.173, 11.719]], "sites_fractional": [["Nb", 0.8429, 0.5229, 0.7474], ["O", 0.1854, 0.6418, 0.5175], ["O", 0.6757, 0.1931, 0.2155], ["O", 0.8002, 0.9776, 0.9588], ["Nb", 0.5603, 0.1853, 0.0716], ["Ta", 0.8732, 0.2383, 0.0254], ["O", 0.0904, 0.4442, 0.497], ["Ta", 0.2545, 0.5114, 0.8413], ["O", 0.8514, 0.6875, 0.6979], ["O", 0.9271, 0.547, 0.867], ["O", 0.9238, 0.3806, 0.7114], ["Ta", 0.4938, 0.4622, 0.3758], ["O", 0.8108, 0.1307, 0.6546], ["O", 0.9295, 0.8969, 0.1492], ["O", 0.8931, 0.1737, 0.8583], ["Ta", 0.2201, 0.1569, 0.6298], ["Ta", 0.6827, 0.9215, 0.4185], ["O", 0.3484, 0.1871, 0.7251], ["Nb", 0.9412, 0.4393, 0.4452], ["O", 0.5379, 0.769, 0.7651], ["O", 0.9343, 0.1349, 0.1296], ["O", 0.5901, 0.9674, 0.2857], ["O", 0.3591, 0.7826, 0.6402], ["O", 0.1312, 0.7867, 0.955], ["O", 0.4499, 0.1568, 0.9548], ["Nb", 0.776, 0.6631, 0.4797], ["O", 0.8606, 0.3018, 0.4827], ["O", 0.3033, 0.5605, 0.6715], ["Ta", 0.63, 0.6564, 0.2408], ["Nb", 0.0472, 0.6596, 0.9484], ["Nb", 0.4108, 0.9448, 0.5511], ["O", 0.381, 0.959, 0.8434], ["O", 0.512, 0.5337, 0.7485], ["O", 0.3601, 0.9532, 0.2192], ["Nb", 0.2564, 0.475, 0.5218], ["Nb", 0.5432, 0.3987, 0.8579], ["O", 0.5548, 0.2708, 0.7725], ["Ta", 0.0282, 0.2854, 0.7899], ["O", 0.495, 0.7478, 0.253], ["O", 0.0088, 0.3166, 0.9484], ["Ta", 0.9623, 0.029, 0.254], ["O", 0.1252, 0.1535, 0.7719], ["O", 0.4937, 0.0327, 0.6443], ["O", 0.6219, 0.0489, 0.815], ["O", 0.9989, 0.606, 0.1122], ["O", 0.1557, 0.3954, 0.7755], ["Ta", 0.499, 0.8935, 0.1654], ["O", 0.8312, 0.9621, 0.3389], ["O", 0.1266, 0.6386, 0.778], ["O", 0.4201, 0.0575, 0.4184], ["O", 0.5391, 0.307, 0.3962], ["O", 0.7557, 0.8422, 0.5405], ["Ta", 0.4871, 0.6491, 0.6481], ["O", 0.2075, 0.1224, 0.4575], ["Ta", 0.9134, 0.8349, 0.6188], ["Ta", 0.4631, 0.1106, 0.8005], ["O", 0.9532, 0.9874, 0.5438], ["O", 0.4677, 0.8094, 0.0236], ["O", 0.9799, 0.4089, 0.289], ["O", 0.6612, 0.0822, 0.4499], ["O", 0.8389, 0.9189, 0.7439], ["O", 0.9256, 0.7365, 0.4837], ["O", 0.7545, 0.5865, 0.1563], ["O", 0.7124, 0.7558, 0.348], ["O", 0.3241, 0.4496, 0.3748], ["Ta", 0.2588, 0.0083, 0.3545], ["O", 0.2704, 0.3247, 0.5747], ["Nb", 0.7807, 0.055, 0.8032], ["Nb", 0.9279, 0.1502, 0.5296], ["O", 0.6367, 0.6517, 0.5814], ["Ta", 0.8929, 0.5087, 0.1915], ["O", 0.7016, 0.4689, 0.8207], ["Ta", 0.5685, 0.1537, 0.333], ["O", 0.5172, 0.5222, 0.2261], ["O", 0.3738, 0.4191, 0.8867], ["O", 0.8943, 0.7439, 0.9594], ["Ta", 0.4244, 0.8063, 0.8749], ["O", 0.7189, 0.2031, 0.9918], ["O", 0.1592, 0.5337, 0.9704], ["O", 0.5323, 0.8524, 0.4908], ["O", 0.0494, 0.2175, 0.6014], ["O", 0.834, 0.5214, 0.558], ["O", 0.6759, 0.7964, 0.1251], ["O", 0.9646, 0.1449, 0.3658], ["O", 0.0731, 0.8224, 0.6494], ["O", 0.2655, 0.0027, 0.6333], ["O", 0.5574, 0.3537, 0.0097], ["Nb", 0.1966, 0.7208, 0.6466], ["O", 0.8626, 0.5675, 0.3511], ["O", 0.1169, 0.9906, 0.2758], ["Ta", 0.8222, 0.8494, 0.0495], ["O", 0.4406, 0.5495, 0.5114], ["O", 0.4613, 0.179, 0.21], ["O", 0.2654, 0.8837, 0.4497], ["O", 0.8478, 0.3759, 0.1061], ["O", 0.639, 0.5557, 0.3857], ["O", 0.5736, 0.0203, 0.071], ["O", 0.3321, 0.6721, 0.8618]]}, "run_times": ["r²SCAN and HSE06 on the channel's crystal in our DFT code (8 atoms): 8 s on 16 vCPUs (Intel Xeon).", "melt, quench and vibrations of the glass with PET-MAD, 6 runs (98 atoms): 1,461 to 2,230 s each on 4 vCPUs (AMD EPYC).", "r²SCAN relaxation of the glass in our DFT code, 6 runs (98 atoms): 199 to 407 s each on 16 vCPUs (AMD EPYC).", "levels of the glass in our DFT code, once with HSE06 and twice with dielectric-dependent PBE0, 6 runs (98 atoms): 219 to 662 s each on 16 vCPUs (AMD EPYC, Intel Xeon).", "melt and quench of the insulator on the channel with PET-MAD, 10 runs (271 atoms): 981 to 1,884 s each on 16 vCPUs (AMD EPYC, Intel Xeon).", "r²SCAN relaxation of the stack in our DFT code, 10 runs (367 atoms): 191 to 363 s each on 16 vCPUs (AMD EPYC)."]}